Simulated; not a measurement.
{"formula": "K2NaFeO3", "space_group": "Cmme", "property": "surface energy and band edges", "of": {"face": "(1 1 1)", "terminations": ["KNa, with O at 0.18 Å beneath it as cut", "K, with O at 0.39 Å beneath it as cut"]}, "method": {"name": "r²SCAN+U (U = 2.5 eV on Fe) on a slab, with HSE06 for the band edges that are marked so", "program": "dft", "known_error": "Magnets with a gap are untested, and on ten faces of other crystals ionisation energies were on average 0.8 eV too low in r²SCAN and 0.4 eV off in HSE06, and up to 1.7 and 1.1 too low. No slab in those tests had a U."}, "notes": ["The slab was started in the crystal's magnetic order, and no other was tried at the face.", "The band edges are the crystal's own, and leave out the face's states in the gap, which either side may hold.", "The moments are sizes, for each element's outermost atoms, however deep those lie. Each is within a sphere whose radius is about 0.4 of its atom's shortest bond, so a change in that bond at the face changes the value by that alone.", "The cut breaks 11.1 K–O (2.75 to 2.86 Å), 3.7 Na–O (2.31 Å) and 1.8 Fe–O (1.91 Å) bonds per nm², for the two new faces together.", "The slab's two sides differ, so its energy and stress are their means, and any pair of numbers is in the order of the terminations.", "With a U, the d or f electrons at a face may have several states, and no other was sought.", "The slab is bare and stoichiometric. A learned potential (PET-OMat) chose its cut and starting positions, from which r²SCAN+U relaxed it, with its middle held. A reconstruction may have been missed.", "The remaining notes are on the crystal's structure and ground state.", "In our tests on oxides, the gap in r²SCAN with a U missed measured ones by 0.5 eV on average, and was about as often too wide as too narrow.", "r²SCAN+U can choose the wrong magnetic order, or give one to a crystal that really has none."], "caution": "Some of these results are doubtful; see the notes after them.", "structure": {"cell": {"a": 6.209, "b": 10.982, "c": 6.671}, "sites": [["K", "4a", 0.25, 0, 0], ["K", "4g", 0, 0.25, 0.3433], ["Na", "4b", 0.25, 0, 0.5], ["Fe", "4g", 0, 0.25, 0.8342], ["O", "4e", 0.25, 0.25, 0], ["O", "8m", 0, 0.1063, 0.6862]], "relaxed_in": "r²SCAN+U (U = 2.5 eV on Fe)", "starting_structure": "a calculated one from the Materials Project", "slab": {"atoms": 140, "thickness_A": 21.0, "surface_cell": {"a": 9.18, "b": 12.62, "gamma": 110.7}}}, "values": {"mean_surface_energy_J_per_m2": 0.66, "ionisation_energy_eV": [3.44, 3.06], "electron_affinity_eV": [0.35, -0.03], "ionisation_energy_hse06_eV": [4.06, 3.68], "electron_affinity_hse06_eV": [0.08, -0.3], "filled_surface_states_above_valence_top_eV": 0.5, "empty_surface_states_below_conduction_bottom_eV": 1.65, "mean_tensile_surface_stress_averaged_over_directions_N_per_m": 0.2, "outer_atoms_move_out_from_slab_middle_A": [{"K": 0.16, "Na": -0.11}, {"K": -0.36}], "moment_within_spheres_of_topmost_atoms_μB": [{"Fe": 3.5}, {"Fe": 3.65}], "their_moment_within_spheres_in_the_crystal_μB": [{"Fe": 3.66}, {"Fe": 3.66}]}, "ground_state": {"method": "r²SCAN+U", "program": "dft", "energy_above_hull_meV_per_atom": 0, "magnetic_order": "antiferromagnetic"}, "notes_on_the_results": {"notes": ["Another cut of this face, which the learned potential puts about as low or lower, wasn't calculated to the end or failed a check."]}, "run_times": {"this_property": ["The learned potential PET-OMat, first guess at the structure, which DFT may not use (28 atoms): 7 s on 4 vCPUs (Intel Xeon).", "The learned potential PET-OMat, screening and relaxations of candidate slabs, 4 runs: from 1.9 min (at most 96 atoms, 1 face) to 9.7 min (at most 200 atoms, 8 faces) on 16 vCPUs (AMD EPYC), summing to 21 min.", "r²SCAN+U relaxation in a fixed cell, 7 runs (spin-polarised, cell with vacuum): from 78 s (56 atoms, 6 k-points, 5 steps) to 11 min (140 atoms, 6 k-points, 6 steps) on 16 vCPUs (Intel Xeon), summing to 32 min.", "r²SCAN+U single point, 15 runs (spin-polarised): from 13 s (28 atoms, 32 k-points) to 12 min (140 atoms, 12 k-points, cell with vacuum) on 16 vCPUs, summing to 50 min.", "r²SCAN+U single point with band energies, 3 runs (spin-polarised, cell with vacuum): from 3.0 min (84 atoms, 8 k-points, bands at 14 k-points) to 23 min (140 atoms, 12 k-points, bands at 14 k-points) on 16 vCPUs (Intel Xeon), summing to 46 min.", "r²SCAN+U single point with band energies, 2 runs (28 atoms, bands at 1 k-point, spin-polarised): 43 s (16 k-points) and 58 s (24 k-points) on 4 vCPUs (Intel Xeon).", "HSE06 single point with band energies (28 atoms, 16 k-points, bands at 2 k-points, spin-polarised): 59 s on 16 vCPUs (Intel Xeon).", "HSE06 single point, 3 runs (spin-polarised, cell with vacuum): from 4.3 min (56 atoms, 4 k-points) to 21 min (140 atoms, 2 k-points) on 16 vCPUs (Intel Xeon), summing to 41 min.", "Together these used 51 vCPU-hours.", "These runs were for 4 cuts of its faces together."]}}